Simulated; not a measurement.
{"formula": "Rb2ZnCoF6", "space_group": "Fm-3m", "property": "Bader charges", "method": {"name": "r²SCAN+U (U = 2.3 eV on Co), with Bader's analysis of the density", "program": "our DFT code", "known_error": "In our tests on over 100 crystals, our DFT code's and VASP's mean charges of an element differed by 0.01 e in the median, and by about 0.3 e at most, in perchlorates, where our DFT code's match a calculation with all the electrons."}, "notes": ["A Bader charge is not an oxidation state: in a salt it's usually smaller, and in an alloy it also counts how the atoms share the space.", "Our own script averages the atoms' charges, and gives any maximum of the density on a bond between two like atoms of a non-metal or metalloid to those atoms.", "The remaining notes are on the crystal's structure and ground state.", "In our tests on five chlorides and bromides, the gap in r²SCAN with a U was up to 1.5 eV too narrow. We have tested no fluoride, whose gap may be several eV too narrow.", "r²SCAN+U can choose the wrong magnetic order, or give one to a crystal that really has none.", "With a U, an order of the d orbitals can distort a crystal far more than it really does."], "structure": {"cell": {"a": 8.232}, "sites": [["Rb", "8c", 0.25, 0.25, 0.25], ["Zn", "4a", 0, 0, 0], ["Co", "4b", 0.5, 0.5, 0.5], ["F", "24e", 0.2491, 0, 0]], "relaxed_in": "r²SCAN+U (U = 2.3 eV on Co)", "starting_structure": "a calculated one from the Alexandria database"}, "values": {"mean_charges_e": {"Rb": 0.9, "Zn": 1.52, "Co": 1.54, "F": -0.81}, "mean_basin_volumes_Å3": {"Rb": 21.5, "Zn": 8.5, "Co": 9.2, "F": 13.1}}, "ground_state": {"method": "r²SCAN+U", "program": "our DFT code", "energy_above_hull_meV_per_atom": 2, "magnetic_order": "antiferromagnetic"}, "notes_on_the_results": {"notes": ["The remaining notes are on the crystal's structure and ground state.", "The crystal's relaxation began in space group I4/mmm with 10 atoms in the primitive cell, and ended within 0.03 Å of the higher symmetry of space group Fm-3m."]}, "run_times": {"this_property": ["Our DFT code, r²SCAN+U single point with Bader charges (20 atoms, 150 k-points, spin-polarised): 22 s on 16 vCPUs (AMD EPYC)."]}}